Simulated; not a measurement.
{"formula": "BiGaTeO6", "space_group": "P312", "property": "point defect", "of": {"defect": "Te vacancy"}, "method": {"name": "r²SCAN supercell at one k-point, searched from several starting structures in PBEsol, corrected for its size, and set against HSE06's band edges", "program": "VASP 6.6.1, with our DFT code for the band edges and the permittivity, and pydefect 0.10.1 for the correction", "known_error": "This sort of defect wasn't checked systematically, but donors' levels deeper than 0.1 eV were 0.4 eV from measured ones on average, and anion vacancies' 0.6 eV, and localised holes were up to 0.8 eV too deep; formation energies were 0.5 eV off for Schottky and Frenkel pairs, nearly all in halides, and a like calculation of neutral oxygen vacancies was 0.8 eV off."}, "notes": ["Charges from +4 to −6 were calculated, in a supercell of 72 atoms whose images lie 10.0 Å apart. There, at one mean-value k-point, away from Γ, VASP relaxed 89 defect structures with PBEsol, and then, with r²SCAN, the best at each charge that the defect held. A relaxation stops, often at its first step in the second functional, once it is predicted to gain under 4 meV more in the first or 8 meV in the second, and that gain is counted. One that runs out of steps may have up to 50 meV left. The size correction (after Kumagai and Oba) uses a static permittivity of 22 to 29 by axis.", "The remaining notes are on the crystal's structure and ground state.", "With spin–orbit coupling a gap in r²SCAN is usually too narrow, so it needn't be nearer the real one than the gap without."], "caution": "Some of these results are doubtful; see the notes after them.", "values": {"host_band_gap_eV": 3.58, "stable_charges": null, "transition_levels": [{"charges": "0/-1", "above_valence_band_eV": null, "below_conduction_band_eV": null}, {"charges": "-1/-2", "above_valence_band_eV": 1.1, "below_conduction_band_eV": 2.49}, {"charges": "-2/-5", "above_valence_band_eV": 1.29, "below_conduction_band_eV": 2.3}, {"charges": "-5/-6", "above_valence_band_eV": 1.34, "below_conduction_band_eV": 2.24, "kind": "hole localised at the defect"}], "formation_energy_with_fermi_level_at_valence_band_top_eV": {"+3": 6.6, "+1": 7.9, "0": null, "-1": 9.91, "-2": 11.01, "-3": 12.41, "-4": 13.97, "-5": 14.88, "-6": 16.22}, "formation_energy_with_fermi_level_in_mid_gap_eV": 5.46, "growth_for_these_energies": {"favours_the_defect": "most", "chemical_potentials_from_elements_at_0_K_eV": {"Te": -1.51}, "in_equilibrium_with": ["O₂ gas at 1000 K and 1 bar", "solid Bi₂Ga₄O₉ from the Materials Project", "solid Bi₆Te₂O₁₅"]}, "opposite_growth": {"chemical_potentials_from_elements_at_0_K_eV": {"Te": -0.39}, "in_equilibrium_with": ["solid Ga₂O₃ from the Materials Project", "solid Bi₂Te₃O₈(TeO₃) from the Materials Project", "solid Bi₂O(TeO₃)₂ from the Materials Project"], "adds_to_formation_energy_eV": 1.12}, "unpaired_electrons": {"-1": 1, "-2": 0, "-5": 1, "-6": 0}}, "structure": {"cell": {"a": 5.163, "c": 5.01}, "sites": [["Bi", "1a", 0, 0, 0], ["Ga", "1d", "1/3", "2/3", 0.5], ["Te", "1f", "2/3", "1/3", 0.5], ["O", "6l", 0.3741, 0.0073, 0.2854]], "relaxed_in": "r²SCAN", "starting_structure": "a calculated one from the Open Quantum Materials Database"}, "ground_state": {"method": "r²SCAN", "program": "our DFT code", "energy_above_hull_meV_per_atom": 0, "magnetic_order": "none"}, "notes_on_the_results": {"notes": ["Aligned by the mean electrostatic potential, HSE06's valence-band top lies 0.50 eV below r²SCAN's, and its conduction-band bottom 0.27 eV above r²SCAN's, whose gap is 2.81 eV with the supercell's settings. These values leave out spin–orbit coupling, which narrows the ground state's gap by 0.53 eV. Unless it is said below, a deep level stays put while those edges move, so its depth changes by that edge's shift.", "The level (0/−1) isn't given: a further hole may well be held like the one before it, but this method can't show how deeply. Whatever that state's energy, the charges +1 and −1 cross 1.01 eV above the valence-band top and 2.58 eV below the conduction-band bottom, so the acceptor level is at least that deep. The level (−2/−5) takes more than one electron at once (negative U), and there the charge −3 lies 0.11 eV higher and −4 lies 0.39 eV higher. At the level (−5/−6) the hole is localised on a single O (one with 1 Bi and 1 Ga neighbours). Its energy is taken from the orbital that it empties, in the distorted cell with that orbital filled, since r²SCAN would spread it out, and moves with the valence-band top from r²SCAN to HSE06.", "At a charge of −6, its 6 nearest O (at first 1.93 Å away) move about 0.3 Å outwards. At a charge of −2, one O atom nearby moves 1.4 Å towards the site, and then has 2 O at 1.45 to 1.47 Å, while 2 other O atoms move 0.8 to 0.9 Å. At a charge of −1, with one unpaired electron and 63% of the atoms' spin on two O, one O atom nearby moves 2.4 Å, into the empty site, and then has 2 O at 1.40 to 1.43 Å. At a charge of +1, with one unpaired electron and 79% of the atoms' spin on two O, one O atom nearby moves 1.8 Å, into the empty site, and then has 2 O at 1.42 to 1.47 Å, while one other O atom moves 1.0 Å, and 5 atoms have between them formed 3 O–O bonds of 1.37 to 1.47 Å. At a charge of +3, with one unpaired electron and 81% of the atoms' spin on two O, one O atom nearby moves 2.5 Å, into the empty site, and then has 1 O at 1.38 Å, while 2 other O atoms move 1.4 to 2.3 Å, and 6 atoms have between them formed 3 O–O bonds of 1.34 to 1.38 Å. At a charge of −5 the defect has the localised hole. 80% of its orbital is on one O. The O's bond to Ga, of 1.83 Å, lengthens by 0.07 Å, and its bond to Bi, of 2.04 Å, lengthens by 0.23 Å.", "At a charge of −4 it or the atoms near it can rearrange, but the best such structure that was found misses being stable by 0.39 eV where it comes nearest: its 6 nearest O (at first 1.93 Å away) move by up to 0.4 Å outwards and 0.2 Å inwards, and two O have formed a bond of 1.47 Å.", "At a charge of −2 the defect can capture an electron from the conduction-band bottom, which frees 2.18 eV. Its luminescence isn't settled, since with the atoms held the charge of −3 didn't stay on the defect, so these numbers are only for information. The atoms then move, by 16.9 amu^½ Å in mass-weighted distance, and give 2.60 eV to phonons, which is more than that, so it gives off no light. By the forces that set off that motion, the phonons' mean energy is 16 meV, and so the Huang–Rhys factor is 159. The two states' parabolas cross 0.02 eV up, which is the classical barrier to capture without light. Any error in HSE06's gap passes into these energies. This capture is at the level (−2/−3), 1.40 eV above the valence-band top and 2.18 eV below the conduction-band bottom. That isn't among the levels above, since the state at a charge of −3 misses being stable by 0.11 eV where it comes nearest. In that state, with one unpaired electron and 89% of the atoms' spin on two O, its 6 nearest O (at first 1.93 Å away) move by up to 0.5 Å outwards and 0.3 Å inwards, and two O have formed a bond of 1.35 Å.", "At a charge of −4 at least one starting structure didn't settle, or rearranged the whole cell, and is left out. At a charge of −4 or above, the vacancy's holes can bond the anions around it in many ways. So further starting structures brought those anions together, or moved one towards the empty site. The most promising new structures, if any, were also relaxed in r²SCAN, and count where it finds them clearly lower. A still lower one isn't ruled out. At a charge of −6 the correction for the cell's size is 4.1 eV. It takes the charge as a point, and hasn't been tested here at so high a charge, so what rests on that state is less sure than usual.", "These further numbers aren't settled. A state at a charge of 0 isn't counted, since this method can't put a further, loosely held hole on the same footing as the trapped first one. If it is counted, then by r²SCAN's own states, at +4, +3, +2, +1, 0, −1, −2, −3, −4, −5 and −6, without the trapped one, the metastable (0/−1) lies 0.68 eV above the valence-band top.", "The closed shell at a charge of +2 came out unstable beside a stable open one, from whose structure it wasn't started. So a lower form or spin of it may have been missed, and its energy and levels aren't settled. With the Fermi level at the conduction-band bottom, Ga on Te's site and a distant vacancy of Ga together cost 2.5 eV less, so there this vacancy may turn into such a pair. Whether a charge more positive than 0 is stable isn't known, since that turns on an energy that this method can't give.", "These numbers aren't settled, and are only for information. The charges that came out stable are +4, +3, +1, −1, −2, −5 and −6. With the Fermi level at the valence-band top, the formation energy came out at 6.45 eV at a charge of +4, 7.59 eV at +2 and 9.90 eV or less at 0. A bound isn't a run's energy, but that of the next charge with a weakly bound carrier added. Counted from the valence-band top, the runs put the level (+4/+3) at 0.15 eV, the level (+3/+1) at 0.65 eV and the level (+1/−1) at 1.01 eV.", "O₂ is taken as no richer than at 1000 K and 1 bar, and all else is at 0 K. With the Fermi level less than 0.88 eV below the conduction-band bottom its energy is below zero, so it would form until it had pushed the Fermi level back.", "The size correction reaches 4.1 eV, so the energy at a charge of −3, −4 and −6 is less sure. Only the nearest neighbours are listed, so longer bonds may be left out. In such a compound of Bi, HSE06's gap may be too wide as well as too narrow, and the levels' depths err with it. The edges' error also passes into the formation energies of charged states, and of those with a shallow or localised carrier.", "The remaining notes are on the crystal's structure and ground state.", "Without spin–orbit coupling, a wide gap in r²SCAN of an oxide of Bi is typically within about 10% of the measured edge of absorption."]}, "run_times": {"this_property": ["Our DFT code, r²SCAN single point (9 atoms, 96 k-points): 7 s on 4 vCPUs (AMD EPYC).", "Our DFT code, HSE06 single point with band energies (9 atoms, 96 k-points, bands at 3 k-points): 39 s on 16 vCPUs (AMD EPYC).", "Our DFT code, r²SCAN single point with band energies (9 atoms, 6×6×6 k-mesh, bands at 4 k-points): 10 s on 4 vCPUs (AMD EPYC).", "Our DFT code, r²SCAN DFPT Γ-point phonons, permittivity and Born charges with their ground state (9 atoms, 96 k-points, further k-points of its own for the field's response): 17 s on 16 vCPUs (AMD EPYC).", "pydefect, finite-size charge corrections, 110 runs: 2 to 5 s each on 4 vCPUs, summing to 4.6 min.", "Its runs, timed or not, include those on the perfect crystal, and any on an element, but not those behind its hull of competing phases."]}}